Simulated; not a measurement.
{"formula": "Bi2Se3", "space_group": "R-3m", "property": "relaxed structure and ground state", "method": {"name": "RPBE", "program": "dft", "in_general": "The crystal is relaxed with density functional theory in a plane-wave PAW code, using RPBE, a GGA functional, with spin. DFT starts from a learned potential's guess (PET-MAD or PET-OMat) where that lies near the starting structure, and from the starting structure too where the guess goes far. A few collinear magnetic orders are tried wherever a moment survives, and the relaxation keeps the starting symmetry unless such an order lowers it. All this is at 0 K, for perfectly ordered crystals, without zero-point energy, spin–orbit coupling, a Hubbard U or long-range dispersion forces.", "caveats": ["Spin–orbit coupling, which is left out, may narrow or close this gap. In our tests on 266 insulators with bismuth, pooled over methods from PBE and r²SCAN to hybrids and G₀W₀, it took 0.45 eV off the gap in the median, and up to 1.7."]}, "caution": "Some of these results are doubtful; see the notes after them.", "values": {"volume_Å3_per_atom": 37.48, "density_g_per_cm3": 5.8, "formation_energy_eV_per_atom": -0.36, "band_gap_eV": 0.88, "least_direct_gap_eV": 1.2, "magnetic_order": "none"}, "structure": {"cell": {"a": 4.233, "c": 36.234}, "sites": [["Bi", "6c", 0, 0, 0.3877], ["Se", "3a", 0, 0, 0], ["Se", "6c", 0, 0, 0.2359]], "relaxed_in": "RPBE", "starting_structure": "a measured one from the Crystallography Open Database", "before_relaxation": {"space_group": "R-3m", "cell": {"a": 4.143, "c": 28.636}, "sites": [["Bi", "6c", 0, 0, 0.4008], ["Se", "3a", 0, 0, 0], ["Se", "6c", 0, 0, 0.2117]]}}, "measured": ["Measured at an unlisted temperature: a = 4.143 Å and c = 28.636 Å (Nakajima, Journal of Physics and Chemistry of Solids, 1963; COD 9011965). The relaxed volume is 32.1% larger. In the measured cell, the relaxed fractional coordinates put every atom within 0.70 Å of its measured place."], "notes_on_the_results": {"notes": ["Relaxed Bi₂Se₃: space group R-3m, 5 atoms in the primitive cell, 37.48 Å³ per atom, 5.80 g/cm³", "Neighbours: Bi has 6 Se (3 at 2.90 and 3 at 3.14 Å) [BiSe₆ octahedron, angles 85 to 94°]. Se1 has 6 Bi at 3.14 Å. Se2 has 3 Bi at 2.90 Å.", "The strongest bonds, judged by their lengths, form layers, and the shortest contact between those is Se–Se at 5.58 Å.", "DFT ends in this structure from a learned potential's guess, which lay near the starting structure.", "Formation energy: −0.360 eV per atom, from rhombohedral Bi (space group R-3m) and trigonal Se (space group P3_121).", "Magnetism: no moments survive from a start with parallel spins.", "Band gap (RPBE): 0.88 eV, indirect, from a point near k = (0.04, 0.19, 1.29) to Γ. The least direct gap is 1.20 eV, at Γ. Spin–orbit coupling, which is left out, may narrow or close this gap. In our tests on 266 insulators with bismuth, pooled over methods from PBE and r²SCAN to hybrids and G₀W₀, it took 0.45 eV off the gap in the median, and up to 1.7. Here k is in the reciprocal axes of the conventional cell."], "on_the_method": {"caveats": ["Its layers, chains or molecules are all but unbound in this functional, so its volume probably depends on where the relaxation stopped."]}}, "run_times": {"this_calculation": ["RPBE single point (5 atoms, 100 k-points, spin-polarised): 6 s on 4 vCPUs (Intel Xeon).", "RPBE relaxation, 3 runs (5 atoms): from 29 s (196 k-points, 4 steps) to 98 s (121 k-points, 16 steps) on 4 vCPUs (Intel Xeon), summing to 2.7 min.", "RPBE single point with band energies, 3 runs (5 atoms, 128 k-points): from 5 s (bands at 27 k-points) to 9 s (bands at 95 k-points) on 4 vCPUs (Intel Xeon), summing to 21 s.", "Together these used 13 vCPU-minutes."]}}